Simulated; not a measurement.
{"formula": "CaMg2Ru", "space_group": "Cmcm", "property": "plasma frequency and Fermi velocity", "method": {"name": "r²SCAN", "program": "The DFT code and BoltzTraP2 26.3.1", "known_error": "In our tests on 28 metals, its plasma frequencies missed the measured ones by 13% in the median and were mostly too high, most of all in the magnets Fe and FeSn, at 1.7 and 2.6 times the measured."}, "notes": ["BoltzTraP2 interpolated the bands from 560 irreducible k-points. The sums over the Fermi surface are at 300 K, without spin–orbit coupling. The plasma frequency is Drude's, unscreened. All electrons are taken to have one mean free path λ, which isn't calculated. Correlations that make electrons heavier are left out."], "structure": {"cell": {"a": 4.259, "b": 10.268, "c": 8.083}, "sites": [["Ca", "4c", 0, 0.0554, 0.25], ["Mg", "8f", 0, 0.3373, 0.0629], ["Ru", "4c", 0, 0.7647, 0.25]], "relaxed_in": "r²SCAN", "starting_structure": "a calculated one from the Alexandria database"}, "values": {"plasma_frequency_eV": 3.67, "rms_fermi_velocity_1e5_m_per_s": 5.1, "resistivity_times_mean_free_path_1e-16_ohm_m2": 19.8, "lowest_plasma_frequency_eV": 3.16, "highest_plasma_frequency_eV": 4.07, "resistivity_times_mean_free_path_along_best_axis_1e-16_ohm_m2": 18.0, "resistivity_times_mean_free_path_along_worst_axis_1e-16_ohm_m2": 24.3}, "ground_state": {"method": "r²SCAN", "program": "dft", "energy_above_hull_meV_per_atom": 135, "magnetic_order": "none"}, "notes_on_the_results": {"notes": ["The plasma frequency is 4.07 eV along c, 3.72 along b and 3.16 along a, with a root mean square of 3.67. On their own k-mesh, these sums have 0.44 states per eV and atom at the Fermi level.", "The resistivity times λ is 18.0 × 10⁻¹⁶ Ω m² along b, 18.2 along c and 24.3 along a, with a harmonic mean of 19.8."]}, "run_times": {"this_property": ["r²SCAN single point with band energies (8 atoms, 240 k-points, bands at 90 k-points): 23 s on 4 vCPUs (Intel Xeon).", "r²SCAN single point with band energies, 4 runs (8 atoms, 240 k-points): from 9 s (bands at 560 k-points) to 23 s (bands at 220 k-points) on 16 vCPUs, summing to 71 s.", "BoltzTraP2, band interpolation and Boltzmann transport, 3 runs (8 atoms, 7 bands): from 5 s (560 irreducible k-points) to 8 s (220 irreducible k-points) on 4 vCPUs, summing to 19 s.", "Together these used 22 vCPU-minutes."]}}